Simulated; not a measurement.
{"formula": "Ca5(PO4)3F", "space_group": "P6_3/m", "property": "the thermal expansion, the Grüneisen parameter, and the volume and bulk modulus when warm", "method": {"name": "quasi-harmonic phonons, starting from the crystal as relaxed in r²SCAN", "program": "The DFT code; the learned potential PET-OMAD; the learned potential PET-MAD; the learned potential PET-OMat", "settings": {"functional": "r2SCAN", "axes": true}, "run_in": "r²SCAN", "by_quantity": ["bulk modulus: r²SCAN, Reuss's bound at 300 K", "Grüneisen parameter: r²SCAN, quasi-harmonic to first order, at 300 K", "heat capacity: r²SCAN, quasi-harmonic to first order, at constant pressure, with the electrons' part, if any, at 300 K", "linear thermal expansion: r²SCAN, quasi-harmonic to first order, at 300 K; a mean over directions", "mean linear thermal expansion: r²SCAN, quasi-harmonic to first order; a mean over directions"], "in_general": "Phonons at a few wavevectors are calculated with the crystal pulled and pushed, after relaxing it in the chosen functional. Grüneisen's relation gives the expansion, at the volume of 0 K. Further anharmonicity and magnetic disorder are left out. For 50 simple crystals at 300 K, PBEsol and r²SCAN were typically 5–10% off measurement, and one time in ten a quarter off (Adachi, 2009; Corruccini and Gniewek, 1961; others). The DFT code gives the forces and stresses. Our own scripts take the compliance and the phonons by finite differences, and sum over the modes. Learned potentials, on structures that they relaxed, usually guide the choice of wavevectors and swelling.", "caveats": ["Learned potentials only chose its wavevectors and screened its stability.", "Here the full approximation takes each frequency as a straight line in the strain. In our test on seven cubic crystals, a fifth to a third of its rise over the first-order value came from that simplification.", "This first-order formula was chosen here over the full quasi-harmonic one because it matched measured expansions better, and this crystal may have been among those compared."]}, "caution": "Some of these results are doubtful; see the notes after them.", "structure": {"cell": {"a": 9.365, "c": 6.869}, "sites": [["Ca", "4f", "1/3", "2/3", 0.0009], ["Ca", "6h", 0.0053, 0.2478, 0.25], ["P", "6h", 0.3986, 0.3686, 0.25], ["O", "6h", 0.1576, 0.6727, 0.25], ["O", "6h", 0.5333, 0.1225, 0.25], ["O", "12i", 0.0856, 0.3415, 0.5696], ["F", "2a", 0, 0, 0.25]], "relaxed_in": "r²SCAN", "starting_structure": "a measured one from the Crystallography Open Database"}, "values": {"mean_linear_thermal_expansion_at_300_K_by_r²SCAN_in_10⁻⁶/K": 10.7, "mean_linear_thermal_expansion_from_300_to_1000_K_by_r²SCAN_in_10⁻⁶/K": 12.1, "mean_Grüneisen_parameter_at_300_K_by_r²SCAN": 1.24, "thermal_pressure_coefficient_at_300_K_by_r²SCAN_in_MPa/K": 2.89, "Reuss_bulk_modulus_at_300_K_by_r²SCAN_in_GPa": "88.0 (and 94.1 at 0 K without vibrations)", "heat_capacity_at_constant_pressure_at_300_K_by_r²SCAN_in_J/(K·mol_of_atoms)": 17.8, "volume_at_300_K_with_vibrations_by_r²SCAN_in_Å³_per_atom": "12.6 (and 12.42 without them)", "mean_linear_thermal_expansion_at_300_K_in_the_full_quasi-harmonic_approximation_by_r²SCAN_in_10⁻⁶/K": 11.3, "share_of_the_positive_part_of_the_expansion_at_300_K_that_modes_with_a_negative_Grüneisen_parameter_cancel_by_r²SCAN_in_%": 3, "thermal_expansion_along_a_at_300_K_by_r²SCAN_in_10⁻⁶/K": 10.2, "thermal_expansion_along_b_at_300_K_by_r²SCAN_in_10⁻⁶/K": 10.2, "thermal_expansion_along_c_at_300_K_by_r²SCAN_in_10⁻⁶/K": 11.6, "lowest_thermal_expansion_in_any_direction_at_300_K_by_r²SCAN_in_10⁻⁶/K": 10.2, "highest_thermal_expansion_in_any_direction_at_300_K_by_r²SCAN_in_10⁻⁶/K": 11.6}, "notes_on_the_results": {"notes": ["Thermal expansion, quasi-harmonic to first order, in the DFT code with r²SCAN. The phonons are frozen waves at 2 special wavevectors, in supercells of up to 84 atoms, with the crystal pulled and pushed by up to 0.8%. As a check, a set that samples the zone more coarsely (one special wavevector, in a supercell of 84 atoms) gives a mean coefficient of 10.9 × 10⁻⁶/K and a mean Grüneisen parameter of 1.27. Along an axis the two sets differ by up to 0.5. Both sets were chosen by the learned potentials PET-OMAD and PET-MAD, which give 13.8 and 10.9 × 10⁻⁶/K for the mean coefficient, on structures that the potentials relaxed and DFT didn't.", "At 300 K the mean linear coefficient is 10.7 × 10⁻⁶/K: 10.2 across c and 11.6 along c. The mean coefficient is 5.3 at 100 K, 9.2 at 200 K, 11.4 at 400 K, 11.9 at 500 K, 12.3 at 700 K, 12.6 at 1000 K and 12.8 at 1300 K, and averages 12.1 from 300 to 1000 K. The modes and the stiffness are kept as at 0 K, so a real crystal's coefficient usually rises further when hot.", "At 300 K the coefficient is the mean Grüneisen parameter, 1.24, times the heat capacity, 2.33 J/(K cm³), over three times the bulk modulus, 90.5 GPa by Reuss's bound, all at the volume that zero-point motion gives at 0 K. The first two multiply to the thermal pressure coefficient, by which the pressure rises at fixed volume: 2.89 MPa/K. The full quasi-harmonic approximation, which lets the crystal soften as it swells, gives 11.3 × 10⁻⁶/K, and in insulators tends to overshoot. Here the full approximation takes each frequency as a straight line in the strain. In our test on seven cubic crystals, a fifth to a third of its rise over the first-order value came from that simplification.", "The lowest third of the modes, at 150 cm⁻¹ on average and with 44% of their kinetic energy on O, have a Grüneisen parameter of 1.31, and add 5.1 × 10⁻⁶/K to the mean coefficient. For the middle third (319 cm⁻¹, 56% on O) those are 1.53 and 5.1, and for the highest (838 cm⁻¹, 71% on O) 0.34 and 0.5. In the coarser set of wavevectors the parameters differ from these by up to 0.05, and the frequencies by up to 2%. Modes with a negative Grüneisen parameter cancel 3% of what the rest adds. In the coarser set that share is 3%.", "If the cell were held, the thermal pressure would grow by 2.74 across c and 3.48 along c, in MPa/K. The compliances that turn that into strain, at the volume of 0 K, are S₁₁ + S₁₂ = 6.72, S₁₃ = −2.36 and S₃₃ = 7.06 per TPa.", "Zero-point motion changes the static crystal's volume by +0.86%, and warming to 300 K by a further +0.58%, which makes 12.60 Å³ per atom. That takes the bulk modulus from the static crystal's 94.1 GPa to 88.0. The heat capacity at 300 K is 17.6 J/(K·mol of atoms) at constant volume, and 17.8 at constant pressure.", "The calculated modes' frequencies follow, in cm⁻¹ at the volume of 0 K, with each one's Grüneisen parameter under an even pressure in brackets. At M, which stands for 50.0% of the zone: 30 (−5.34), 69 (−0.09), 70 (0.66), 71 (1.48), 76 (1.22), 80 (1.40), 95 (0.43), 101 (1.26), 109 (2.70), 110 (0.24), 114 (2.10), 115 (0.33), 123 (2.52), 124 (2.32), 128 (1.70), 130 (1.04), 131 (−0.34), 134 (1.85), 140 (1.00), 144 (0.55), 144 (1.83), 154 (1.99), 155 (0.98), 160 (0.53), 165 (1.88), 165 (1.35), 170 (2.01), 171 (0.67), 181 (2.13), 183 (1.35), 184 (1.62), 185 (1.33), 192 (1.72), 194 (0.89), 195 (1.33), 201 (1.32), 202 (1.60), 206 (2.22), 207 (1.17), 210 (1.87), 216 (1.99), 220 (1.07), 222 (2.06), 222 (1.76), 227 (1.69), 228 (1.32), 229 (1.30), 239 (1.68), 240 (1.83), 240 (1.76), 247 (1.26), 250 (1.29), 251 (2.00), 253 (1.80), 256 (2.12), 261 (1.68), 268 (1.41), 274 (2.35), 277 (2.26), 279 (2.29), 281 (2.32), 283 (2.08), 288 (2.28), 288 (2.21), 289 (2.23), 300 (2.57), 302 (2.32), 304 (1.47), 318 (1.93), 327 (1.84), 329 (1.55), 363 (1.57), 416 (0.53), 417 (0.58), 421 (0.56), 429 (0.51), 435 (0.63), 438 (0.66), 440 (0.65), 442 (0.53), 454 (0.57), 455 (0.63), 468 (0.66), 471 (0.65), 553 (0.22), 554 (0.23), 554 (0.24), 564 (0.28), 564 (0.29), 568 (0.29), 570 (0.28), 2 × 572 (0.31), 581 (0.23), 586 (0.26), 589 (0.28), 590 (0.28), 599 (0.32), 601 (0.34), 607 (0.36), 610 (0.33), 611 (0.36), 2 × 952 (0.46), 955 (0.45), 957 (0.45), 2 × 958 (0.46), 1024 (0.54), 1024 (0.52), 1024 (0.47), 1029 (0.47), 1032 (0.47), 1035 (0.52), 1037 (0.48), 1041 (0.44), 1046 (0.45), 1048 (0.46), 1053 (0.46), 1056 (0.41), 1059 (0.46), 1067 (0.43), 1073 (0.46), 1110 (0.45), 1116 (0.37), 1128 (0.38). At L, which stands for 50.0% of the zone: 2 × 78 (−0.02), 2 × 86 (0.34), 2 × 92 (1.58), 2 × 101 (2.58), 2 × 108 (1.24), 2 × 117 (1.48), 2 × 122 (1.61), 2 × 131 (1.12), 2 × 144 (1.77), 2 × 151 (0.97), 2 × 159 (1.90), 2 × 162 (1.31), 2 × 173 (1.17), 2 × 177 (1.47), 2 × 184 (1.61), 2 × 193 (1.26), 2 × 197 (1.86), 2 × 201 (2.06), 2 × 204 (1.84), 2 × 211 (1.72), 2 × 214 (1.78), 2 × 221 (1.97), 2 × 225 (1.49), 2 × 238 (1.60), 2 × 241 (1.73), 2 × 252 (1.74), 2 × 256 (1.35), 2 × 259 (1.74), 2 × 267 (1.80), 2 × 273 (1.66), 2 × 276 (1.81), 2 × 283 (1.65), 2 × 288 (1.93), 2 × 294 (1.89), 2 × 313 (2.46), 2 × 325 (1.97), 2 × 425 (0.51), 2 × 433 (0.55), 2 × 441 (0.60), 2 × 444 (0.64), 2 × 448 (0.61), 2 × 464 (0.67), 2 × 559 (0.25), 2 × 561 (0.25), 2 × 564 (0.26), 2 × 570 (0.26), 2 × 574 (0.27), 2 × 587 (0.32), 2 × 600 (0.34), 2 × 602 (0.35), 2 × 604 (0.35), 2 × 953 (0.46), 2 × 957 (0.46), 2 × 958 (0.46), 2 × 1019 (0.52), 2 × 1024 (0.51), 2 × 1034 (0.49), 2 × 1040 (0.44), 2 × 1048 (0.42), 2 × 1056 (0.45), 2 × 1082 (0.45), 2 × 1089 (0.47), 2 × 1114 (0.40).", "In DFT the crystal is stable at the wavevectors that were calculated, near the volume that zero-point motion gives it, and hasn't been tested elsewhere. It is stable throughout the zone in the learned potentials PET-OMAD, PET-MAD and PET-OMat, on structures that the potentials relaxed and DFT didn't. Left out are defects, melting and other changes of phase, and any anharmonicity beyond the modes' shift with strain."]}, "run_times": {"this_calculation": ["The learned potential PET-OMAD, relaxation, and quasi-harmonic phonons in supercells (42-atom unit cell): 3.2 min on 16 vCPUs (Intel Xeon).", "The learned potential PET-MAD, relaxation, and quasi-harmonic phonons in supercells (42-atom unit cell): 4.8 min on 16 vCPUs (Intel Xeon).", "The learned potential PET-OMat, relaxation, and quasi-harmonic phonons in supercells (42-atom unit cell): 3.2 min on 16 vCPUs (Intel Xeon).", "r²SCAN single point, 358 runs: from 7 s (42 atoms, 80 k-points) to 2.0 min (84 atoms, 12 k-points) on 16 vCPUs, summing to 3.0 h.", "Together these used 50 vCPU-hours."]}}